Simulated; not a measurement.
{"formula": "Sc3Pt4Zn4", "space_group": "Immm", "property": "electric field gradients and quadrupole couplings", "method": {"name": "r²SCAN", "program": "dft", "known_error": "These runs use's own PAW data, which differ from the ground state's."}, "notes": ["The gradients are for atoms at rest. Vzz is the tensor's principal value of largest size. A coupling is the size of eQVzz/h, for the isotope's tabulated quadrupole moment Q (Stone, IAEA, INDC(NDS)-0833, 2021). A site's number counts its element's sites in the structure's order.", "Spin–orbit coupling is left out, which can move the gradients at and beside Pt. In our tests it moved some heavy elements' by next to nothing, and Bi's in Bi₂Se₃ by over half."], "caution": "Some of these results are doubtful; see the notes after them.", "structure": {"cell": {"a": 3.666, "b": 7.468, "c": 13.9}, "sites": [["Sc", "2a", 0, 0, 0], ["Sc", "4j", 0.5, 0, 0.3823], ["Pt", "4h", 0, 0.1936, 0.5], ["Pt", "4i", 0, 0, 0.2294], ["Zn", "8l", 0, 0.2973, 0.3288]], "relaxed_in": "r²SCAN", "starting_structure": "a calculated one from the Alexandria database"}, "values": {"sites": {"Sc1": {"Vzz_1e21_V_per_m2": 2.69, "asymmetry": 0.85, "isotope": "45Sc", "quadrupole_coupling_size_MHz": 14.3, "highest_NQR_line_MHz": 2.83}, "Sc2": {"Vzz_1e21_V_per_m2": 3.8, "asymmetry": 0.64, "isotope": "45Sc", "quadrupole_coupling_size_MHz": 20.2, "highest_NQR_line_MHz": 4.15}, "Pt1": {"Vzz_1e21_V_per_m2": 25.7, "asymmetry": 0.05, "Vzz_axis": "along a"}, "Pt2": {"Vzz_1e21_V_per_m2": -5.61, "asymmetry": 0.82, "Vzz_axis": "along b"}, "Zn": {"Vzz_1e21_V_per_m2": -3.91, "asymmetry": 0.39, "isotope": "67Zn", "quadrupole_coupling_size_MHz": 11.5, "highest_NQR_line_MHz": 3.36}}}, "ground_state": {"method": "r²SCAN", "program": "dft", "energy_above_hull_meV_per_atom": 92, "magnetic_order": "none"}, "notes_on_the_results": {"notes": ["By Löwdin's projections in the DFT code, Pt1's d orbitals hold 9.16 electrons, and dxy + dx²−y² − (dxz + dyz)/2 − dz² is 0.00, with z along the axis of Vzz; Pt2's d orbitals hold 9.34 electrons, and dxy + dx²−y² − (dxz + dyz)/2 − dz² is −0.02, with z along the axis of Vzz. These counts move charge from anions to cations, so they compare only between sites with like neighbours, and to about 0.03 electron. A positive imbalance makes Vzz more positive, but uneven p orbitals, which aren't counted, often outweigh it.", "The gradient at Pt1 and Pt2 is what is left of large parts that cancel.", "At Sc1, Sc2 and Zn, a coarser mesh of k-points may change the gradient by up to a quarter, or by 0.04 × 10²¹ V/m² where it is small.", "We haven't compared a gradient at Pt1 and Pt2 with measurement, so the known error doesn't cover it.", "Where the asymmetry is near 1, Vzz's sign and axis say little."]}, "run_times": {"this_property": ["r²SCAN single point with electric field gradients (11 atoms, 1,080 k-points): 2.0 min on 4 vCPUs (Intel Xeon).", "r²SCAN single point with electric field gradients on a coarser k-mesh as a check (11 atoms, 540 k-points): 57 s on 4 vCPUs (Intel Xeon).", "r²SCAN single point (11 atoms, 540 k-points): 21 s on 16 vCPUs (Intel Xeon).", "Together these used 17 vCPU-minutes."]}}